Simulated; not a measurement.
{"formula": "Ho3CuSiS7", "space_group": "P6_3", "property": "phonon spectrum", "method": {"name": "harmonic phonons by finite displacements in r²SCAN", "program": "Our DFT code for the forces and phonopy 4.13 for the interpolation, with our own scripts for the force constants and sums", "known_error": "In our tests of r²SCAN on insulators without moments, the highest optical frequency at Γ, without any longitudinal shift, was typically 1.3% from the measured one (91 crystals) and the entropy at 298 K 1.2% (62), with nine in ten within about 6 and 4%, but one soft polar mode was 30% too low."}, "notes": ["The force constants are from frozen waves at 4 distinct wavevectors, on a superlattice that is at least 11 Å across.", "The LO–TO splitting is from Born charges and ε∞ found by perturbation theory in our DFT code with r²SCAN.", "The optical frequencies at Γ are without the shift of the longitudinal modes.", "The sums over the modes are given whether or not the crystal survives to each temperature, and leave out anharmonicity and thermal expansion.", "The sums also lack the part of the 4f electrons that are held in the core.", "An instability between the calculated wavevectors could be missed, as could a weak one to a uniform strain.", "The Debye temperature is that of a Debye spectrum with the same mean frequency, and can lie far from the usual one, which rests on the sound waves.", "The dispersion's lines are in the reciprocal axes of the conventional cell, and run from Γ up to the wave that doubles the primitive cell. A point with * is interpolated, which is least sure for the lowest branches, and can make a real mode imaginary. At ζ = 0 the longitudinal modes have their shift for that direction.", "Our tests of these vibrations against measurement had no crystal with a partly filled 4f shell in the core.", "The remaining notes are on the crystal's structure and ground state.", "Ho is calculated as trivalent, with its 4f electrons held in the core, so their moment and levels are left out. Its PAW file is pslibrary's, regenerated with an added f projector that was set by agreement with VASP.", "r²SCAN puts Cu's and Ag's filled d levels too high, so such a compound's gap is typically 0.6 to 1.1 eV too narrow, and can close."], "structure": {"cell": {"a": 9.817, "c": 5.685}, "sites": [["Ho", "6c", 0.1303, 0.3576, 0], ["Cu", "2a", 0, 0, 0.4515], ["Si", "2b", "1/3", "2/3", 0.5892], ["S", "2b", "1/3", "2/3", 0.2197], ["S", "6c", 0.0958, 0.2579, 0.4687], ["S", "6c", 0.1058, 0.5824, 0.7388]], "relaxed_in": "r²SCAN", "starting_structure": "a calculated one from the Materials Project"}, "values": {"has_imaginary_modes": false, "highest_frequency_cm-1": 574, "optical_frequencies_at_gamma_cm-1": [48, 71, 76, 76, 76, 76, 85, 85, 85, 86, 101, 103, 103, 103, 103, 118, 118, 124, 130, 130, 137, 137, 139, 153, 158, 158, 173, 177, 177, 180, 188, 188, 204, 204, 213, 222, 225, 225, 233, 233, 234, 234, 243, 253, 260, 260, 265, 265, 270, 295, 297, 297, 307, 307, 309, 317, 331, 339, 339, 343, 343, 401, 402, 504, 504, 523, 523, 556, 561], "highest_longitudinal_frequency_at_gamma_cm-1": 574, "frequencies_at_zone_boundary_cm-1": {"M": [44, 45, 50, 52, 71, 72, 75, 77, 78, 84, 86, 89, 90, 93, 94, 99, 101, 101, 109, 121, 124, 128, 130, 135, 137, 146, 158, 163, 164, 169, 172, 177, 182, 192, 195, 199, 199, 215, 220, 226, 227, 230, 232, 236, 237, 246, 253, 258, 259, 265, 282, 288, 292, 293, 300, 307, 310, 310, 325, 332, 337, 340, 340, 343, 402, 402, 505, 516, 524, 526, 557, 559], "A": [60, 60, 62, 62, 68, 68, 71, 71, 76, 76, 85, 85, 93, 93, 111, 111, 112, 112, 120, 120, 121, 121, 122, 122, 144, 144, 150, 150, 181, 181, 182, 182, 197, 197, 197, 197, 214, 214, 215, 215, 239, 239, 241, 241, 246, 246, 260, 260, 260, 260, 272, 272, 292, 292, 300, 300, 311, 311, 324, 324, 339, 339, 340, 340, 408, 408, 514, 514, 515, 515, 572, 572], "L": [60, 60, 64, 64, 69, 69, 72, 72, 81, 81, 86, 86, 91, 91, 105, 105, 113, 113, 120, 120, 122, 122, 127, 127, 146, 146, 147, 147, 179, 179, 181, 181, 190, 190, 204, 204, 216, 216, 222, 222, 230, 230, 239, 239, 246, 246, 255, 255, 268, 268, 272, 272, 291, 291, 299, 299, 309, 309, 328, 328, 338, 338, 341, 341, 408, 408, 515, 515, 516, 516, 570, 570]}, "dispersion_cm-1": {"(ζ, 0, 0)": {"ζ = 0": [0, 0, 0, 48, 71, 76, 76, 76, 76, 85, 85, 85, 86, 101, 103, 103, 103, 103, 118, 118, 124, 130, 132, 137, 139, 153, 155, 158, 158, 173, 177, 180, 182, 188, 188, 204, 204, 213, 222, 225, 225, 233, 233, 234, 237, 243, 253, 260, 265, 265, 270, 295, 297, 297, 297, 307, 309, 310, 317, 331, 339, 339, 343, 344, 401, 402, 504, 521, 523, 523, 556, 561], "ζ = 1/4*": [26, 27, 45, 50, 67, 73, 74, 77, 77, 83, 85, 86, 90, 96, 100, 101, 102, 103, 119, 120, 122, 128, 131, 136, 138, 151, 156, 159, 162, 171, 176, 178, 182, 190, 193, 201, 202, 214, 221, 225, 227, 232, 232, 235, 237, 245, 253, 259, 261, 265, 276, 292, 294, 295, 298, 308, 309, 311, 321, 331, 338, 340, 342, 343, 401, 402, 505, 518, 523, 525, 556, 560], "ζ = 1/2": [44, 45, 50, 52, 71, 72, 75, 77, 78, 84, 86, 89, 90, 93, 94, 99, 101, 101, 109, 121, 124, 128, 130, 135, 137, 146, 158, 163, 164, 169, 172, 177, 182, 192, 195, 199, 199, 215, 220, 226, 227, 230, 232, 236, 237, 246, 253, 258, 259, 265, 282, 288, 292, 293, 300, 307, 310, 310, 325, 332, 337, 340, 340, 343, 402, 402, 505, 516, 524, 526, 557, 559]}, "(ζ, ζ, 0)": {"ζ = 0": [0, 0, 0, 48, 71, 76, 76, 76, 76, 85, 85, 85, 86, 101, 103, 103, 103, 103, 118, 118, 124, 130, 132, 137, 139, 153, 155, 158, 158, 173, 177, 180, 182, 188, 188, 204, 204, 213, 222, 225, 225, 233, 233, 234, 237, 243, 253, 260, 265, 265, 270, 295, 297, 297, 297, 307, 309, 310, 317, 331, 339, 339, 343, 344, 401, 402, 504, 521, 523, 523, 556, 561], "ζ = 1/3*": [46, 54, 58, 58, 60, 60, 73, 80, 80, 87, 88, 88, 88, 93, 93, 98, 103, 108, 108, 119, 123, 123, 133, 133, 135, 151, 151, 166, 167, 167, 171, 180, 180, 191, 197, 197, 201, 217, 217, 223, 230, 230, 236, 236, 236, 246, 253, 260, 260, 260, 285, 285, 289, 298, 298, 308, 308, 311, 325, 333, 338, 338, 342, 342, 402, 402, 505, 519, 519, 527, 558, 558], "ζ = 1/2": [44, 45, 50, 52, 71, 72, 75, 77, 78, 84, 86, 89, 90, 93, 94, 99, 101, 101, 109, 121, 124, 128, 130, 135, 137, 146, 158, 163, 164, 169, 172, 177, 182, 192, 195, 199, 199, 215, 220, 226, 227, 230, 232, 236, 237, 246, 253, 258, 259, 265, 282, 288, 292, 293, 300, 307, 310, 310, 325, 332, 337, 340, 340, 343, 402, 402, 505, 516, 524, 526, 557, 559]}, "(0, 0, ζ)": {"ζ = 0": [0, 0, 0, 49, 75, 76, 76, 76, 76, 85, 85, 85, 86, 101, 103, 103, 103, 103, 118, 118, 124, 130, 130, 137, 137, 144, 153, 158, 158, 177, 177, 180, 188, 188, 204, 204, 213, 216, 225, 225, 230, 233, 233, 234, 234, 247, 253, 260, 260, 265, 265, 270, 297, 297, 304, 307, 307, 309, 317, 334, 339, 339, 343, 343, 401, 403, 504, 504, 523, 523, 561, 574], "ζ = 1/4*": [38, 39, 56, 62, 69, 70, 70, 70, 80, 81, 82, 83, 88, 99, 107, 107, 108, 109, 117, 120, 125, 126, 127, 132, 144, 145, 152, 155, 170, 175, 185, 185, 187, 187, 194, 204, 212, 214, 215, 226, 231, 235, 236, 236, 244, 250, 252, 259, 263, 264, 268, 274, 294, 297, 301, 304, 305, 310, 320, 330, 339, 339, 341, 342, 404, 407, 508, 508, 520, 520, 565, 574], "ζ = 1/2": [60, 60, 62, 62, 68, 68, 71, 71, 76, 76, 85, 85, 93, 93, 111, 111, 112, 112, 120, 120, 121, 121, 122, 122, 144, 144, 150, 150, 181, 181, 182, 182, 197, 197, 197, 197, 214, 214, 215, 215, 239, 239, 241, 241, 246, 246, 260, 260, 260, 260, 272, 272, 292, 292, 300, 300, 311, 311, 324, 324, 339, 339, 340, 340, 408, 408, 514, 514, 515, 515, 572, 572]}}, "density_of_states": {"bin_width_cm-1": 40, "percent_of_modes": [1, 11, 15, 12, 10, 13, 10, 9, 8, 0, 3, 0, 4, 2, 2]}, "mean_frequency_cm-1": 222, "mean_frequency_by_element_cm-1": {"Ho": 99, "Cu": 150, "Si": 399, "S": 259}, "debye_temperature_of_the_mean_frequency_K": 425, "widest_gap_cm-1": 95, "branch_groups": [{"branches": 64, "range_cm-1": [0, 344], "kinetic_energy_percent": {"S": 59, "Ho": 28}}, {"branches": 2, "range_cm-1": [401, 409], "kinetic_energy_percent": {"S": 99}}, {"branches": 4, "range_cm-1": [504, 527], "kinetic_energy_percent": {"Si": 60, "S": 39}}, {"branches": 2, "range_cm-1": [556, 574], "kinetic_energy_percent": {"Si": 63, "S": 37}}], "zero_point_energy_meV_per_atom": 41.2, "vibrational_free_energy_meV_per_atom": {"50 K": 41, "100 K": 38, "200 K": 21, "298 K": -4, "600 K": -124, "1000 K": -342}, "vibrational_entropy_J_per_K_mol_atoms": {"50 K": 3.0, "100 K": 9.5, "200 K": 21.0, "298 K": 29.4, "600 K": 45.7, "1000 K": 58.2}, "isochoric_heat_capacity_J_per_K_mol_atoms": {"50 K": 5.9, "100 K": 13.0, "200 K": 19.8, "298 K": 22.2, "600 K": 24.2, "1000 K": 24.7}, "isochoric_specific_heat_at_298_K_J_per_g_K": 0.329, "mean_on_site_force_constant_N_per_m": {"Ho": 115, "Cu": 115, "Si": 313, "S": 146}, "rms_displacement_along_one_axis_at_298_K_Å": {"Ho": 0.086, "Cu": 0.103, "Si": 0.078, "S": 0.085}, "rms_displacement_along_one_axis_at_0_K_Å": {"Ho": 0.035, "Cu": 0.048, "Si": 0.046, "S": 0.049}, "rms_displacement_by_axis_at_298_K_Å": {"Ho": {"c": 0.092, "perpendicular to c": 0.083}, "Cu": {"c": 0.13, "perpendicular to c": 0.087}, "Si": {"c": 0.072, "perpendicular to c": 0.081}, "S": {"c": 0.088, "perpendicular to c": 0.083}}}, "ground_state": {"method": "r²SCAN", "program": "our DFT code", "energy_above_hull_meV_per_atom": 0, "magnetic_order_without_4f_moments": "none"}, "notes_on_the_results": {"notes": ["The zone's boundary is listed only where a wave doubles the cell. The softest mode there has 62% of its kinetic energy on Ho, 21% on S and 15% on Cu. Cu moves furthest."]}, "run_times": {"this_property": ["Our DFT code, r²SCAN single point (24 atoms, 72 k-points): 48 s on 4 vCPUs (AMD EPYC).", "Our DFT code, r²SCAN single point, 108 runs: from 21 s (24 atoms, 72 k-points) to 77 s (48 atoms, 36 k-points) on 16 vCPUs (AMD EPYC), summing to 87 min.", "Our DFT code, r²SCAN DFPT permittivity and Born charges with their ground state (24 atoms, 45 k-points, 288-point k-mesh for the field's response in a reduced basis): 6.9 min on 16 vCPUs (AMD EPYC).", "phonopy, phonon spectrum and thermal properties from given force constants (24 atoms): 5 s on 4 vCPUs (AMD EPYC).", "phonopy, phonon density of states from given force constants (24 atoms): 3 s on 4 vCPUs (AMD EPYC).", "phonopy, phonon dispersion from given force constants (24 atoms): 2 s on 4 vCPUs (AMD EPYC).", "Together these used 25 vCPU-hours."]}}